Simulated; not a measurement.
{"property": "XPS core-level shifts at a defect", "host": "bulk 2H-WSe₂", "formula": "WSe2", "space_group": "P6_3/mmc", "defect": "a vacancy of W next to an interstitial H", "symbol": "v_W–H_i(-1)", "charge": -1, "series": ["Core-level shifts of the host's atoms around an interstitial guest next to a vacancy of W in bulk 2H-WSe₂"], "method": "Every value is calculated by DFT, and not measured, in the plane-wave PAW program VASP 6.6.1. The cell has 120 sites, on the measured lattice (Schutte et al., Journal of Solid State Chemistry, 1987, doi:10.1016/0022-4596(87)90057-0), with one mean-value k-point, a cutoff of 320 eV and the PAW files H, Se_GW and W_sv. The start is the lowest state of this charge in an earlier search of many sites, shapes and spins, in r²SCAN and HSE06. Its relaxation is in the meta-GGA r²SCAN, as a closed shell. That state's bonds, charges and core levels are used to choose at most three atoms, within 5.5 Å of the defect. On that structure, r²SCAN, the screened hybrid HSE06 and the GGA PBEsol give each one's binding energy as the difference of two total energies (ΔSCF), without and with a whole core hole. Its electron leaves the cell, the valence electrons relax, and the atoms and the other core electrons are held. The hole has no spin, and there is no spin–orbit coupling. Such an energy holds a constant of the PAW file, so only its shift is given, from a reference in the same supercell. Our own code aligns each cell with the perfect one by its far atoms' core levels, and takes out the potential of a charged defect's images, as Kumagai and Oba's point charges (Phys. Rev. B 89, 195205) in the crystal's calculated static permittivity. Bader charges are from critic2, with the smooth valence density summed in the whole density's basins, so they can differ from all-electron ones. The warm-ups start from neutral atoms' density, which in a charged cell draws a harmless warning from VASP's mixer (BRMIX).", "definitions": "A positive shift is to a higher binding energy. It's that between two peaks of one sample, with one Fermi level, in the limit of few defects. A defect that moves the Fermi level also moves all the peaks together, which isn't counted. A charged defect's own potential is counted, with no screening by free carriers or by a nearby defect of the other sign. The initial-state part is from the Kohn–Sham core level in the ground state, and the screening part is the rest, which is negative where the electrons screen the hole better than at the reference. The final state is the one that an SCF with a closed shell reached, and there are no satellites, widths or intensities. Few atoms lie beside a dilute defect, so a shift doesn't show that its peak could be seen. A small v is a vacancy.", "lab_check": "This method missed its lab check, whose mark was a mean miss of 25%. On 36 shifts of a host's atom with one or two known bonds changed, r²SCAN's mean miss was 0.63 eV, or 56% of the measured shifts' mean size (59% in HSE06 and 52% in PBEsol). Of the 34 that were measured at 0.3 eV or more, it gave 33 the right sign and 1 almost no shift, but it gave the smaller shift of Si–H in silicon the wrong sign. All are lines of O, C, Si, Ge or As, so no metal's line was checked, and none was measured at a lone defect in a bulk crystal. They are of the same bond at a surface, at an interface or in a film, where its strain, screening and charge differ. Our shift was too large in 13 of the 14 where our defect was charged (mostly O–H), and too small in 15 of the 22 where it was neutral. On 6 shifts between two forms of a guest, mostly in heavily doped or implanted samples, r²SCAN's mean miss was 2.55 eV (89%), with every sign right. Most of that miss is from two shifts in SiO₂ between forms of opposite charge, which it made about 2.5 times too large.", "known_error": "In our tests in r²SCAN, a cell about twice as large moved 35 shifts at 16 charged defects by a mean 0.02 eV (1.5% of their mean size) and at most 0.08, and 12 shifts at 6 neutral ones by a mean 0.04 eV (6%) and at most 0.15, at a deep defect in silicon. A cutoff of 600 eV with harder PAW files for the light elements moved 20 shifts by a mean 0.01 eV (0.7%). Like atoms' core levels in the perfect cells differ by up to 0.04 eV, and mostly by under 0.01, so a shift of under 0.1 eV means little. Searching 61 defects again, with three times the random moves, found a lower state at 7 of their 183 stable charges (4%).", "notes": ["In the search for starts, another spin was too close to this closed shell to tell which is lower.", "H has no core level."], "lines": [{"line": "W 4f", "atom": "W2", "which": "the W whose bonds the defect changes most, or one of several such, which is on or near a site of its own, 1.9 Å from the nearest part of the defect", "neighbours_in_r²SCAN": "1 H at 1.86 Å and 6 Se at 2.53 to 2.55 Å", "Bader_charge_in_r²SCAN_e": 1.2, "against": "the line of W in the perfect crystal", "shift_eV": {"r²SCAN": -0.22, "HSE06": -0.23, "PBEsol": -0.23}, "agreement_between_methods": "The three methods agree on the sign. They span 0.01 eV, or 4% of their mean size.", "parts_in_r²SCAN_eV": {"initial_state": -0.26, "screening": 0.04}, "alignment_and_images_included_in_r²SCAN_eV": -0.36, "reference_sites_in_r²SCAN": [{"neighbours": "6 Se at 2.52 Å", "Bader_charge_e": 1.08}]}, {"line": "Se 3d", "atom": "Se11", "which": "the Se whose bonds the defect changes most, or one of several such, which is on or near a site of its own, 2.6 Å from the nearest part of the defect", "neighbours_in_r²SCAN": "2 W at 2.48 Å", "Bader_charge_in_r²SCAN_e": -0.51, "against": "the line of Se in the perfect crystal", "note": "With the hole the lowest empty level lies only 0.19 eV in PBEsol above the highest filled one, at this k-point. So some charge may have fallen towards that hole, or another final state may lie close by, and this shift is less sure.", "shift_eV": {"r²SCAN": -1.35, "HSE06": -1.38, "PBEsol": -1.29}, "agreement_between_methods": "The three methods agree on the sign. They span 0.09 eV, or 7% of their mean size.", "parts_in_r²SCAN_eV": {"initial_state": -1.09, "screening": -0.26}, "alignment_and_images_included_in_r²SCAN_eV": -0.35, "reference_sites_in_r²SCAN": [{"neighbours": "3 W at 2.52 Å", "Bader_charge_e": -0.54}]}], "structure_in_r²SCAN": {"shape": "One H lies between the sites, with 2 W at 1.86 Å. A 6-fold site of W is empty, 1.89 Å from the H.", "largest_force_eV_per_Å": 0.03, "triplet_above_the_closed_shell_at_this_structure_and_k_point_eV": 0.24, "nearest_and_most_shifted_atoms": {"columns": "atom, x, y and z (Å from the defect's middle), Bader charge (e), and initial-state shift (eV; Se 3d and W 4f) from its own site in the perfect crystal, or for one of the defect's own atoms from its reference", "rows": ["H1 -0.008 -0.947 0.004 -0.26 –", "W2 1.581 -1.911 0.000 +1.20 -0.26", "W3 -1.589 -1.931 -0.001 +1.20 -0.25", "Se4 1.644 0.013 -1.664 -0.50 -1.06", "Se5 -1.660 -0.015 1.671 -0.50 -1.09", "Se6 -1.655 -0.010 -1.669 -0.49 -1.06", "Se7 1.657 0.004 1.675 -0.50 -1.09", "Se8 0.001 2.941 1.637 -0.50 -1.05", "Se9 0.000 -2.914 1.707 -0.51 -0.24", "Se10 0.000 -2.911 -1.710 -0.51 -0.24", "Se11 0.001 2.961 -1.671 -0.51 -1.09", "W12 3.266 0.856 -0.003 +1.17 -0.11", "W13 -3.267 0.839 -0.004 +1.18 -0.10", "W14 1.592 3.899 -0.010 +1.17 -0.11", "W15 -1.586 3.901 -0.006 +1.17 -0.13", "W16 0.009 -4.773 -0.003 +1.06 -0.24", "Se17 3.261 -2.820 1.661 -0.54 -0.28", "W18 3.278 -4.717 -0.004 +1.06 -0.29"]}, "primitive_cell_Å": ["3.2820 0.0000 0.0000", "-1.6410 2.8423 0.0000", "0.0000 0.0000 12.9600"], "supercell_matrix": [[0, -4, 0], [1, 0, 1], [-5, -3, 0]], "nearest_image_Å": 13.1}, "run_times": ["r²SCAN relaxation in VASP, with core levels and a triplet's single point (120 atoms): 682 s on 16 vCPUs (AMD EPYC).", "r²SCAN relaxation of the perfect cell in VASP, with core levels (120 atoms): 341 s on 16 vCPUs (AMD EPYC).", "r²SCAN single point in VASP, and its Bader charges in critic2, 2 runs (120 atoms): 173 to 194 s each on 16 vCPUs (AMD EPYC, Intel Xeon).", "r²SCAN single points without a core hole and with each, in VASP, from a semilocal warm-up, 3 runs (120 atoms): 311 to 669 s each on 16 vCPUs (AMD EPYC).", "HSE06 single point without a core hole, in VASP, from a semilocal warm-up, 2 runs (120 atoms): 1,001 to 1,089 s each on 16 vCPUs (AMD EPYC).", "HSE06 single point with a core hole, in VASP, from a semilocal warm-up, 4 runs (120 atoms): 742 to 1,068 s each on 16 vCPUs (AMD EPYC).", "PBEsol single points without a core hole and with each, in VASP, from a semilocal warm-up, 3 runs (120 atoms): 219 to 435 s each on 16 vCPUs (AMD EPYC, Intel Xeon).", "PBEsol single point without a core hole, in VASP, from a semilocal warm-up (120 atoms): 109 s on 16 vCPUs (AMD EPYC)."]}